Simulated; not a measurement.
{"formula": "ZnSnP2", "space_group": "I-42d", "property": "the elastic constants, and the bulk, shear and Young's moduli", "method": {"name": "small strains, starting from the crystal as relaxed in vdW-DF3-opt2", "program": "VASP 6.6.1", "run_in": "vdW-DF3-opt2", "as_run": ["VASP strained the relaxed crystal, in vdW-DF3-opt2."], "in_general": "The cell is strained slightly along each independent direction, its atoms are relaxed, and the elastic constants are read from the stresses, in the ground state's own method and magnetic order. The moduli are Hill's means for a dense polycrystal at 0 K. They say how a perfect crystal gives at first, and nothing of when it yields or breaks. Our DFT code, VASP or ABINIT gives the forces and stresses, and our own scripts fit the constants to them. Outside our DFT code they also relax the atoms, and they correct VASP's stress for its cutoff."}, "notes": ["VASP strained the relaxed crystal, in vdW-DF3-opt2."], "structure": {"cell": {"a": 5.661, "c": 11.362}, "sites": [["Zn", "4a", 0, 0, 0], ["Sn", "4b", 0, 0, 0.5], ["P", "8d", 0.2263, 0.25, 0.125]], "relaxed_in": "vdW-DF3-opt2", "starting_structure": "a calculated one from the Materials Project"}, "values": {"bulk_modulus_in_GPa": 68, "shear_modulus_in_GPa": 39, "Young's_modulus_in_GPa": 98}, "notes_on_the_results": {"notes": ["Elastic constants in GPa (atoms relaxed under strains of about 1%, x along a and y in the plane of a and b): C₁₁ = 102, C₁₂ = 51.6, C₁₃ = 51.0, C₃₃ = 104, C₄₄ = 51.5, C₆₆ = 51.4.", "A polycrystal, by Hill's mean: bulk modulus 68.5 GPa, shear modulus 39.1 GPa, Young's modulus 98.5 GPa, Poisson's ratio 0.26."]}, "run_times": {"this_calculation": ["The learned potential PET-OMat, finite-difference Hessian to precondition DFT's relaxation, 4 runs (8 atoms): 10 to 12 s each on 4 vCPUs (AMD EPYC), summing to 43 s.", "VASP, vdW-DF3-opt2 relaxation in a fixed cell for the elastic constants, 4 runs (8 atoms, 288 k-points): from 1.7 min (2 steps) to 4.1 min (3 steps) on 16 vCPUs (AMD EPYC), summing to 11 min.", "Together these used 3.0 vCPU-hours."]}}